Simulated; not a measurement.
{"formula": "CuUF6", "space_group": "P-1", "property": "band gap", "method": {"name": "HSE06, without phonons or spin–orbit coupling", "program": "dft", "known_error": "We have no test on such magnets, and in our tests on four magnetic dioxides of actinides HSE06 missed the measured gap by 0.3 eV on average."}, "notes": ["Spin–orbit coupling, which is left out, splits a partly filled f shell, and may change this gap markedly.", "Coordinates of k are in the reciprocal axes of the conventional cell.", "The remaining notes are on the crystal's structure and ground state.", "The ground state's moments on uranium are the spins alone, without the orbital moments that spin–orbit coupling brings. The real moments on uranium, and their order, may be quite different, or they may vanish.", "r²SCAN+U can choose the wrong magnetic order, or give one to a crystal that really has none."], "caution": "The crystal's structure or ground state is in some doubt; see the notes after the results.", "values": {"band_gap_eV": 2.07, "gap_type": "direct", "valence_top_at": "zone-boundary point k = (0, 0.5, −0.5)", "conduction_bottom_at": "zone-boundary point k = (0, 0.5, −0.5)", "least_direct_gap_eV": 2.07, "band_gap_with_spin_orbit_eV": null, "sizes_of_the_largest_moments_within_atomic_spheres_μB": {"U": 1.61, "Cu": 0.83}}, "structure": {"cell": {"a": 5.252, "b": 5.17, "c": 6.081, "alpha": 92.67, "beta": 118.33, "gamma": 117.42}, "sites": [["Cu", "1a", 0, 0, 0], ["U", "1g", 0, 0.5, 0.5], ["F", "2i", 0.1311, 0.3686, 0.2359], ["F", "2i", 0.1478, 0.2483, 0.7404], ["F", "2i", 0.5397, 0.9084, 0.7653]], "relaxed_in": "r²SCAN+U (U = 1 eV on uranium)", "starting_structure": "a calculated one, made by putting other elements into a structure from the Materials Project or the Crystallography Open Database and relaxing it with the learned potential PET-OMat"}, "ground_state": {"method": "r²SCAN+U", "program": "dft", "energy_above_hull_meV_per_atom": 61, "band_gap_eV": 0.28, "band_gap_with_spin_orbit_eV": 0.2, "magnetic_order": "ferrimagnetic"}, "notes_on_the_results": {"notes": ["Both edges belong to the majority spin.", "The valence bands are as high at a point near k = (−0.25, 0.59, 0.14), to within 0.01 eV.", "HSE06 with spin–orbit coupling isn't set up here for magnets. The change that the coupling makes in r²SCAN+U would leave a gap of 1.99 eV, but what it does to this partly filled shell there needn't hold in HSE06.", "The remaining notes are on the crystal's structure and ground state.", "The crystal's relaxation moved far from the starting structure."]}, "run_times": {"this_property": ["HSE06 single point with band energies, 3 runs (8 atoms, 60 k-points, spin-polarised): from 4.4 min to 6.4 min (both of those: bands at 10 k-points) on 16 vCPUs (AMD EPYC), summing to 17 min.", "PBEsol+U single point, 3 runs (8 atoms, 3×3×3 k-mesh, spin-polarised): 10 to 23 s each on 4 vCPUs, summing to 50 s.", "PBEsol+U search for the lowest filling of the orbitals (8 atoms, 3×3×3 k-mesh, spin-polarised, light settings): 43 s on 4 vCPUs (Intel Xeon).", "Together these used 4.5 vCPU-hours."]}}